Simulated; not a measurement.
{"formula": "C14H7ClN4O5", "space_group": "P-1", "property": "band gap", "method": {"name": "HSE06, without phonons or spin–orbit coupling, but for the values that name the coupling", "program": "dft", "known_error": ""}, "notes": ["HSE06's band edges were sought on its k-mesh, at points where the ground state's bands lie at or near their edges, and where its own levels pointed to a narrower gap. So a place that symmetry doesn't fix is usually taken from those bands, and is only rough.", "Coordinates of k are in the reciprocal axes of the conventional cell."], "structure": {"cell": {"a": 7.175, "b": 7.712, "c": 12.772, "alpha": 87.77, "beta": 89.21, "gamma": 66.65}, "sites": [["C", "2i", 0.0649, 0.2608, 0.4692], ["C", "2i", 0.0954, 0.2187, 0.3614], ["C", "2i", 0.101, 0.3527, 0.2871], ["C", "2i", 0.1177, 0.0391, 0.3298], ["C", "2i", 0.1371, 0.3045, 0.1829], ["C", "2i", 0.1537, 0.9924, 0.2265], ["C", "2i", 0.1708, 0.121, 0.15], ["C", "2i", 0.3091, 0.8874, 0.0132], ["C", "2i", 0.3331, 0.0148, 0.8282], ["C", "2i", 0.3334, 0.8703, 0.8976], ["C", "2i", 0.364, 0.9848, 0.7217], ["C", "2i", 0.3666, 0.6936, 0.8593], ["C", "2i", 0.3982, 0.809, 0.6831], ["C", "2i", 0.4002, 0.6646, 0.7535], ["H", "2i", 0.0781, 0.4936, 0.3094], ["H", "2i", 0.1056, 0.9358, 0.3862], ["H", "2i", 0.1688, 0.8545, 0.2035], ["H", "2i", 0.1854, 0.1785, -0.0058], ["H", "2i", 0.3131, 0.1529, 0.8546], ["H", "2i", 0.3598, 0.099, 0.6687], ["H", "2i", 0.371, 0.5784, 0.912], ["O", "2i", 0.0638, 0.617, 0.14], ["O", "2i", 0.2046, 0.4136, 0.0212], ["O", "2i", 0.3274, 0.4009, 0.7488], ["O", "2i", 0.374, 0.7486, 0.0723], ["O", "2i", 0.4109, 0.5985, 0.3383], ["N", "2i", 0.0414, 0.2883, 0.5577], ["N", "2i", 0.1356, 0.4546, 0.1103], ["N", "2i", 0.2103, 0.07, 0.0469], ["N", "2i", 0.4418, 0.4747, 0.7181], ["Cl", "2i", 0.4243, 0.7767, 0.5505]], "relaxed_in": "r²SCAN+rVV10", "starting_structure": "a measured one from the Crystallography Open Database"}, "values": {"band_gap_eV": 3.24, "gap_type": "direct", "valence_top_at": "near k = (0.06, 0.39, −0.28)", "conduction_bottom_at": "near k = (0.06, 0.39, −0.28)", "least_direct_gap_eV": 3.24, "band_gap_with_spin_orbit_eV": 3.24}, "ground_state": {"method": "r²SCAN+rVV10", "program": "dft", "energy_above_hull_meV_per_atom": 471, "band_gap_eV": 2.46, "magnetic_order": "none"}, "notes_on_the_results": {"notes": ["The valence bands are as high at the zone-boundary point k = (0, 0.5, 0.5), to within 0.01 eV.", "Spin–orbit coupling doesn't change the gap in r²SCAN on this structure, and so is taken not to change HSE06's.", "The remaining notes are on the crystal's structure and ground state.", "Its volume ends 7% smaller than in the measured structure from which it began. The calculation leaves out thermal and zero-point expansion."]}, "run_times": {"this_property": ["HSE06 single point with band energies (62 atoms, 18 k-points, bands at 9 k-points): 59 s on 32 vCPUs (Intel Xeon).", "r²SCAN single point, 2 runs (62 atoms): 13 s (18 k-points) and 1.9 min (80 k-points) on 16 vCPUs (Intel Xeon).", "r²SCAN single point with band energies, 2 runs (62 atoms, 18 k-points): 14 s (bands at 69 k-points) and 71 s (bands at 96 k-points) on 16 vCPUs.", "r²SCAN+SOC single point with band energies (62 atoms, 18 k-points, with a search for the band edges over many further k-points): 60 s on 16 vCPUs (Intel Xeon).", "Together these used 1.7 vCPU-hours.", "Of these, the runs added for a study of the band edges with spin–orbit coupling (methods run: r²SCAN, r²SCAN+SOC) used 72 vCPU-minutes.", "A calculation may also rest on runs that weren't added for it."]}}